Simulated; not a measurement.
{"formula": "RhAs2", "space_group": "P2_1/c", "property": "self-trapping of a carrier as a small polaron", "of": {"carrier": "hole"}, "method": {"name": "r²SCAN supercell at one k-point, searched from several distortions in PBEsol, with the carrier's self-interaction avoided by taking its energy from an orbital of the distorted, neutral cell and its forces from a run with a twentieth of it", "program": "VASP 6.6.1, with our DFT code for the permittivities", "known_error": "In 34 cases in oxides and halides, of which only three were free holes, it agreed with measurement on whether a carrier traps itself."}, "caution": "Some of these results are doubtful; see the notes after them.", "structure": {"cell": {"a": 6.092, "b": 6.106, "c": 6.178, "beta": 114.17}, "sites": [["Rh", "4e", 0.2278, 0.0009, 0.2114], ["As", "4e", 0.1614, 0.1291, 0.8182], ["As", "4e", 0.3434, 0.6274, 0.1311]], "relaxed_in": "r²SCAN", "starting_structure": "a calculated one from the Materials Project"}, "values": {"trapping_energy_eV": 0.0}, "ground_state": {"method": "r²SCAN", "program": "our DFT code", "energy_above_hull_meV_per_atom": 0, "magnetic_order": "none"}, "notes_on_the_results": {"notes": ["The supercell has 72 atoms, and its images lie 11.3 Å apart. In that cell, at one mean-value k-point, away from Γ, VASP relaxed seven starting distortions with PBEsol, in which none bound the hole, and then the likeliest of them with r²SCAN. In r²SCAN, at that k-point, the undistorted cell's highest filled orbital is 58% on As and 42% on Rh, counting only what lies within spheres about the atoms.", "No self-trapped hole was found. From the likeliest starting structure it spread too far to count as localised in both functionals, even when the forces that it exerts on the atoms were artificially increased. So the trapping energy is given as 0. A large polaron, wider than the cell, isn't ruled out.", "A starting distortion around a single atom was calculated for Rh and As. Much of the valence-band top lies on Rh.", "The remaining notes are on the crystal's structure and ground state.", "An estimate puts this formula's other structure higher. It rests on a stored DFT result in ABINIT's r²SCAN, shifted by a fit to the scale of our DFT code's r²SCAN. Only the shift depends on a structure that a learned potential relaxed.", "In r²SCAN, a gap as narrow as this crystal's is often half the real one, or less."]}, "run_times": {"this_property": ["Our DFT code, r²SCAN single point (12 atoms, 48 k-points): 6 s on 4 vCPUs (AMD EPYC).", "Our DFT code, r²SCAN DFPT permittivity and Born charges with their ground state (12 atoms, 40 k-points): 3.3 min on 16 vCPUs (AMD EPYC).", "Our DFT code, r²SCAN DFPT Γ-point phonons with their ground state (12 atoms, 40 k-points): 11 min on 16 vCPUs (AMD EPYC)."]}}